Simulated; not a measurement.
{"series": "Permittivity and gap: anatase TiO₂ with n times 1 W for Ti and 2 N for O, in the lowest arrangement found, stress-free", "what_changes": "the share", "about": "These values are gathered from the members' own records, and the series may have further members that aren't given here. A pair of members is compared in the methods that have both. The methods disagree on it if two put it in opposite orders, each by more than any stated margin, and it's otherwise too close to tell if one is within that margin. Signs are counted likewise. A percentage is null where the mean size is within the margin. Agreement between methods doesn't show that they're right.", "quantities": [{"quantity": "1000 over the mean static permittivity", "methods_and_checks": [{"for": ["n = 0"], "about": "DFT in VASP at 0 K, in small ordered cells, from structures that the learned potential PET-MAD proposed. Each functional has its own relaxations. A ferroelectric cell's permittivity is that of one frozen domain. So a dopant or strain that makes it more polar can lower it here, and yet raise it at room temperature, by bringing the Curie point nearer. No such permittivity has a check against measurements. Of the checks against measurements that bear on such cells, r²SCAN+rVV10 passed 1 and missed 2, as the members' records say."}, {"for": ["n = 1 in 16 formula units, Ti₁₅WO₃₀N₂", "n = 1 in 8 formula units, Ti₇WO₁₄N₂"], "about": "DFT in VASP at 0 K, in small ordered cells, from structures that the learned potential PET-MAD proposed. Each functional has its own relaxations. A ferroelectric cell's permittivity is that of one frozen domain. So a dopant or strain that makes it more polar can lower it here, and yet raise it at room temperature, by bringing the Curie point nearer. No such permittivity has a check against measurements. Of the checks against measurements that bear on such cells, r²SCAN+rVV10 passed 1 and missed 3, as the members' records say. It missed the check of changes with doping and alloying. A doped cell is one arrangement in one shape of cell, either of which can decide the sign of a change."}], "members": [{"member": "n = 0", "r²SCAN+rVV10": 21.0, "PBEsol": 19.3, "LDA": 22.4}, {"member": "n = 1 in 16 formula units, Ti₁₅WO₃₀N₂", "note": "By formal charges, its ions' shifts give a polarisation in µC/cm² of 4.4 in r²SCAN+rVV10, 4.2 in PBEsol and 4.1 in the LDA.", "r²SCAN+rVV10": 20.9, "PBEsol": 19.0, "LDA": 22.1}, {"member": "n = 1 in 8 formula units, Ti₇WO₁₄N₂", "note": "By formal charges, its ions' shifts give a polarisation in µC/cm² of 8.3 in r²SCAN+rVV10, 7.8 in PBEsol and 7.9 in the LDA.", "r²SCAN+rVV10": 22.3, "PBEsol": 20.3, "LDA": 23.2}], "agreement": {"margin": 0.4, "all methods": {"on_each_member's_sign": {"agree": 3, "disagree": 0}, "on_each_pair's_order": {"agree": 2, "disagree": 0, "too_close_to_tell": 1}}, "PBEsol against r²SCAN+rVV10": {"on_each_member's_sign": {"agree": 3, "disagree": 0}, "on_each_pair's_order": {"agree": 2, "disagree": 0, "too_close_to_tell": 1}, "mean_difference": -1.87, "mean_absolute_difference_as_percent_of_the_mean_size": 8.7, "mean_absolute_difference_in_changes_between_members_as_percent_of_their_mean_size": 21.4}, "LDA against r²SCAN+rVV10": {"on_each_member's_sign": {"agree": 3, "disagree": 0}, "on_each_pair's_order": {"agree": 2, "disagree": 0, "too_close_to_tell": 1}, "mean_difference": 1.17, "mean_absolute_difference_as_percent_of_the_mean_size": 5.5, "mean_absolute_difference_in_changes_between_members_as_percent_of_their_mean_size": 35.7}}}, {"quantity": "the permittivity between fields of ±1 MV/cm along the most polarisable axis", "methods_and_checks": [{"for": ["n = 0"], "about": "DFT in VASP at 0 K, in small ordered cells, from structures that the learned potential PET-MAD proposed. Each functional has its own relaxations. Of the checks against measurements that bear on such cells, r²SCAN+rVV10 passed none and missed 1, as the members' records say."}, {"for": ["n = 1 in 16 formula units, Ti₁₅WO₃₀N₂", "n = 1 in 8 formula units, Ti₇WO₁₄N₂"], "about": "DFT in VASP at 0 K, in small ordered cells, from structures that the learned potential PET-MAD proposed. Each functional has its own relaxations. Of the checks against measurements that bear on such cells, r²SCAN+rVV10 passed none and missed 1, as the members' records say. A doped cell is one arrangement in one shape of cell, either of which can decide the sign of a change."}], "members": [{"member": "n = 0", "r²SCAN+rVV10": 57.3, "PBEsol": 62.6, "LDA": 53.1}, {"member": "n = 1 in 16 formula units, Ti₁₅WO₃₀N₂", "r²SCAN+rVV10": 61.0, "PBEsol": 67.8, "LDA": 56.8}, {"member": "n = 1 in 8 formula units, Ti₇WO₁₄N₂", "r²SCAN+rVV10": 56.4, "PBEsol": 62.8, "LDA": 54.2}], "agreement": {"margin": 1.7, "all methods": {"on_each_member's_sign": {"agree": 3, "disagree": 0}, "on_each_pair's_order": {"agree": 2, "disagree": 0, "too_close_to_tell": 1}}, "PBEsol against r²SCAN+rVV10": {"on_each_member's_sign": {"agree": 3, "disagree": 0}, "on_each_pair's_order": {"agree": 2, "disagree": 0, "too_close_to_tell": 1}, "mean_difference": 6.17, "mean_absolute_difference_as_percent_of_the_mean_size": 10.6, "mean_absolute_difference_in_changes_between_members_as_percent_of_their_mean_size": 32.6}, "LDA against r²SCAN+rVV10": {"on_each_member's_sign": {"agree": 3, "disagree": 0}, "on_each_pair's_order": {"agree": 2, "disagree": 0, "too_close_to_tell": 1}, "mean_difference": -3.53, "mean_absolute_difference_as_percent_of_the_mean_size": 6.1, "mean_absolute_difference_in_changes_between_members_as_percent_of_their_mean_size": 43.5}}}, {"quantity": "the gap, in eV", "methods_and_checks": [{"for": ["n = 0"], "about": "DFT in VASP at 0 K, in small ordered cells, from structures that the learned potential PET-MAD proposed. Each functional has its own relaxations, but for the hybrids and any G₀W₀, which are on the r²SCAN+rVV10 structures. Of the checks against measurements that bear on such cells, HSE06 passed 1 and missed none, as the members' records say."}, {"for": ["n = 1 in 16 formula units, Ti₁₅WO₃₀N₂", "n = 1 in 8 formula units, Ti₇WO₁₄N₂"], "about": "DFT in VASP at 0 K, in small ordered cells, from structures that the learned potential PET-MAD proposed. Each functional has its own relaxations, but for the hybrids and any G₀W₀, which are on the r²SCAN+rVV10 structures. Of the checks against measurements that bear on such cells, HSE06 passed 1 and missed none, as the members' records say. A doped cell is one arrangement in one shape of cell, either of which can decide the sign of a change."}], "members": [{"member": "n = 0", "r²SCAN+rVV10": 2.55, "PBEsol": 2.14, "LDA": 2.11, "HSE06": 3.69, "dielectric-dependent hybrid": 3.5, "G₀W₀": 3.91}, {"member": "n = 1 in 16 formula units, Ti₁₅WO₃₀N₂", "r²SCAN+rVV10": 2.15, "PBEsol": 1.75, "LDA": 1.67, "HSE06": 3.13, "dielectric-dependent hybrid": 2.99}, {"member": "n = 1 in 8 formula units, Ti₇WO₁₄N₂", "r²SCAN+rVV10": 1.92, "PBEsol": 1.57, "LDA": 1.51, "HSE06": 2.84, "dielectric-dependent hybrid": 2.71}], "agreement": {"margin": 0.02, "all methods": {"on_each_member's_sign": {"agree": 3, "disagree": 0}, "on_each_pair's_order": {"agree": 3, "disagree": 0}}, "PBEsol against r²SCAN+rVV10": {"on_each_member's_sign": {"agree": 3, "disagree": 0}, "on_each_pair's_order": {"agree": 3, "disagree": 0}, "mean_difference": -0.387, "mean_absolute_difference_as_percent_of_the_mean_size": 17.5, "mean_absolute_difference_in_changes_between_members_as_percent_of_their_mean_size": 9.5}, "LDA against r²SCAN+rVV10": {"on_each_member's_sign": {"agree": 3, "disagree": 0}, "on_each_pair's_order": {"agree": 3, "disagree": 0}, "mean_difference": -0.443, "mean_absolute_difference_as_percent_of_the_mean_size": 20.1, "mean_absolute_difference_in_changes_between_members_as_percent_of_their_mean_size": 11.1}, "HSE06 against r²SCAN+rVV10": {"on_each_member's_sign": {"agree": 3, "disagree": 0}, "on_each_pair's_order": {"agree": 3, "disagree": 0}, "mean_difference": 1.01, "mean_absolute_difference_as_percent_of_the_mean_size": 45.9, "mean_absolute_difference_in_changes_between_members_as_percent_of_their_mean_size": 34.9}, "dielectric-dependent hybrid against r²SCAN+rVV10": {"on_each_member's_sign": {"agree": 3, "disagree": 0}, "on_each_pair's_order": {"agree": 3, "disagree": 0}, "mean_difference": 0.86, "mean_absolute_difference_as_percent_of_the_mean_size": 39.0, "mean_absolute_difference_in_changes_between_members_as_percent_of_their_mean_size": 25.4}}}]}